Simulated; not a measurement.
{"formula": "V2CAs", "space_group": "P6_3/mmc", "property": "sound speeds, the Debye temperature, and rough estimates of the thermal conductivity", "method": {"name": "Christoffel's equation for sound, starting from the crystal as relaxed in RPBE", "program": "dft", "run_in": "RPBE", "by_quantity": ["Debye temperature, longitudinal speed of sound, transverse speed of sound: RPBE, from the elastic constants"], "in_general": "The elastic constants, from strained cells in the ground state's own method, give the speeds and the Debye temperature. Cahill's model gives the conductivity of a glass, and Slack's formula a rough one for the crystal, with no scattering calculated and the anharmonicity guessed from Poisson's ratio. In our test on 51 measured crystals, with r²SCAN's elastic constants, Slack's was typically off by a factor of 2.6, either way. The ground state's own program gives the stresses. Our own scripts fit the elastic constants to them, and apply the published formulas."}, "structure": {"cell": {"a": 3.126, "c": 11.479}, "sites": [["V", "4f", "1/3", "2/3", 0.5906], ["C", "2a", 0, 0, 0], ["As", "2c", "1/3", "2/3", 0.25]], "relaxed_in": "RPBE", "starting_structure": "a calculated one from the Materials Project"}, "values": {"longitudinal_sound_speed_of_a_polycrystal_in_km/s": 7.2, "shear_sound_speed_of_a_polycrystal_in_km/s": 4.1, "Debye_mean_of_the_sound_speeds_in_km/s": 4.53, "highest_sound_speed_in_any_direction_in_km/s": 7.6, "lowest_sound_speed_in_any_direction_in_km/s": 3.45, "acoustic_impedance_of_a_polycrystal_in_MRayl": 46.5, "Debye_temperature_from_the_elastic_constants_in_K": 587, "least_lattice_thermal_conductivity_at_300_K_by_Cahill's_model_in_W/(m_K)": 1.29, "lattice_thermal_conductivity_at_300_K_by_Slack's_formula_in_W/(m_K)": null}, "notes_on_the_results": {"notes": ["Sound, from the elastic constants by the DFT code's RPBE: in a polycrystal 7.20 km/s lengthwise and 4.10 in shear, from a bulk modulus of 190 GPa, a shear modulus of 109 GPa and a density of 6.45 g/cm³. Its acoustic impedance is 46.5 MRayl.", "The three waves' speeds in km/s are 6.89, 4.80 and 3.93 along a; 6.77, 4.80 and 4.80 along c. Over all directions they range from 3.45 to 7.60.", "Debye temperature: 587 K, from a mean speed of 4.53 km/s, which is over the single crystal's directions and weights the slowest waves most.", "Cahill's model gives 1.29 W/(m K) at 300 K for the conductivity that its lattice would have as a glass, which is roughly the least that it could have.", "In RPBE it is a metal, whose electrons carry and scatter heat, so Slack's estimate is left out."]}, "run_times": {"this_calculation": ["RPBE relaxation in a fixed cell for the elastic constants, 4 runs (8 atoms, 2,904 k-points): from 9 s (3 steps) to 65 s (4 steps) on 16 vCPUs, summing to 2.1 min."]}}